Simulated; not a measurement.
{"subject": "a clean grain boundary", "material": "Rh (fcc)", "boundary": "Σ57 (445)[1-10] symmetric tilt boundary", "method": "Plane-wave PAW DFT in our DFT code, at 0 K, without vibrations or spin–orbit coupling. The cell is a periodic bicrystal of 130 atoms, with two equivalent boundaries about 17 Å apart. r²SCAN relaxed its atoms (to 0.01 eV/Å, from a shaken start in place of the program's test for saddles) and its third vector, with the other two held at r²SCAN's bulk lattice. The boundary's energy is the bicrystal's excess over the perfect crystal, on the same k-points in the plane. The work of separation is the energy to part one boundary into two faces in the same repeat, so it has no plastic work and no larger reconstruction. The faces are as the cut leaves them, and may keep part of the boundary. r²SCAN relaxed the faces on a coarser mesh, and their energy is on the bicrystal's. The values in PBEsol and RPBE are single points on r²SCAN's structures, scaled evenly to each method's own bulk volume. The bicrystal's mesh has 64 k-points, a Gaussian smearing of 0.15 eV is extrapolated to none, and the smooth cutoff's middle is 450 eV in r²SCAN, 450 eV in PBEsol and 450 eV in RPBE. The search for lower electronic states was on for these energies.", "search": "Potentials only proposed the structures. 1,094 trials, many with annealing, varied the grains' slide and the boundary's number of atoms, in one coincidence cell alone. Most ran on the learned potential NEP89, and the learned potential PET-MAD ranked the best. The first two searches, which were independent, ended on the same energy. r²SCAN relaxed 3 candidates, and this is the lowest that ended soundly, or the simplest within 0.003 J/m² plus 0.7% of it. The cut is the weakest that the potential found among 92 flat and wavy ones, with the two weakest compared in r²SCAN.", "lab_check": "This sort missed its lab check, of clean boundaries in metals. The median of three of our higher-energy boundaries stood for a polycrystal. The energies were measured hot, and ours are at 0 K. Works of separation are unchecked.", "our_tests": "These are of samples from all our crystals. Of 62 boundaries searched again, about three times as long and from other seeds, 4 fell by 3 to 5% in energy and no other by over 1%. In 30, grains 1.7 times as thick changed the energy by 1.3% on average (at most 6.5%), and the excess volume by 0.03 Å (10% of its mean). Relaxing 13 again, with no symmetry and the program's own tolerances and test for saddles, left 12 within 0.5%, while one grain of the other transformed. On six, VASP's r²SCAN was within 3% of our DFT code's in the work of separation, and in the energy within 4%, or 0.003 J/m² for a twin of 0.02.", "geometry": {"relation": "The upper grain is the lower one turned by 180° about the boundary's normal.", "disorientation_deg": 61.1, "lower_grain's_directions": {"x": "[1-10]", "y": "[55-8]"}, "r²SCAN_lattice_constants_A": [3.801, 3.801, 3.801], "in_series": ["symmetric tilt about [1-10], at 97.0° (the tilt angle, which is 0° on (001))"]}, "boundary_energy_J_m2": {"r²SCAN": 1.134, "PBEsol": 1.22, "RPBE": 1.006}, "work_of_separation_J_m2": {"r²SCAN": 3.68, "PBEsol": 3.98, "RPBE": 2.88}, "agreement": "The methods agree on the sign of the boundary's energy, and span 19% of r²SCAN's value. The methods agree on the sign of the work of separation, and span 30% of r²SCAN's value.", "r²SCAN_plain_faces": {"about": "r²SCAN relaxed the perfect crystal's slab, 14 Å thick or more and in its smallest repeat, at the flat cut on this plane that the potential found weakest. Where the grains' planes differ, it's the mean of their two slabs. The work to those faces is the work of that cleaving less the boundary's energy.", "work_of_cleaving_the_perfect_crystal_J_m2": 4.81, "work_of_separation_to_those_faces_J_m2": 3.68}, "r²SCAN_form": {"about": "A bond joins atoms within 3.24 Å. An atom is disturbed if its nearest shells, of twelve or more atoms, lie, as a root mean square, over a tenth of the shortest bond from their places in either grain. A hole's radius is the distance from its middle to the nearest nucleus. Counts are for one boundary.", "excess_volume_A3_per_A2": 0.19, "repeat_in_coincidence_cells": 1, "repeat's_area_A2": 54.5, "the_boundary's_plane_is": "a glide plane", "disturbed_atoms_per_nm2": 25.7, "net_bonds_missing_per_nm2": 7.3, "bonds_cut_in_separation_per_nm2": 44.0, "shortest_distances_A": {"bicrystal": {"Rh–Rh": 2.5}, "bulk": {"Rh–Rh": 2.69}}, "roomiest_hole's_radius_A": {"bicrystal": 2.17, "bulk": 1.9}}, "r²SCAN_sites": {"about": "The 12 most disturbed of the boundary's unlike sites, and then the bulk's.", "columns": ["element", "height_over_the_boundary_A", "in_each_repeat", "bonds", "shortest_bond_A", "mean_bond_A", "voronoi_volume_A3", "bader_charge_e"], "rows": [["Rh", 1.39, 2, 11, 2.52, 2.65, 13.7, -0.03], ["Rh", 0.51, 2, 10, 2.5, 2.59, 13.6, 0.01], ["Rh", 1.69, 2, 12, 2.64, 2.75, 14.8, -0.02], ["Rh", 2.22, 2, 11, 2.5, 2.72, 14.9, 0.0], ["Rh", 1.62, 2, 12, 2.57, 2.68, 13.6, -0.02], ["Rh", 1.67, 2, 12, 2.67, 2.71, 14.1, -0.01], ["Rh", 0.66, 2, 12, 2.69, 2.81, 15.8, 0.01], ["Rh", 0.54, 2, 12, 2.65, 2.67, 13.5, 0.02], ["Rh", 0.58, 2, 12, 2.68, 2.72, 14.2, 0.0], ["Rh", 3.19, 2, 12, 2.52, 2.72, 14.1, 0.0], ["Rh", 2.64, 2, 12, 2.57, 2.67, 13.4, -0.02], ["Rh", 4.17, 2, 12, 2.64, 2.71, 14.1, 0.0], ["Rh", "bulk", null, 12, 2.69, 2.69, 13.7, 0.0]]}, "r²SCAN_other_forms": [{"repeat_in_coincidence_cells": 1, "boundary_energy_J_m2": 1.2, "excess_volume_A3_per_A2": 0.25}, {"repeat_in_coincidence_cells": 1, "boundary_energy_J_m2": 1.364, "excess_volume_A3_per_A2": 0.09}], "r²SCAN_structure": {"about": "The relaxed bicrystal, in Cartesian Å. One boundary lies at z = 16.55, and the other at about 0.", "cell": [[2.687, 0.0, 0.0], [0.0, 20.29, 0.0], [0.0, 0.0, 33.095]], "atoms": ["Rh 2.02 8.08 0.51", "Rh 0.67 5.80 0.54", "Rh 2.02 3.47 0.58", "Rh 0.67 1.12 0.66", "Rh 2.02 19.19 1.39", "Rh 0.67 16.78 1.62", "Rh 2.02 14.44 1.67", "Rh 0.67 12.10 1.69", "Rh 2.02 9.90 2.22", "Rh 0.67 7.55 2.64", "Rh 2.02 5.22 2.74", "Rh 0.67 2.92 2.88", "Rh 2.02 0.67 3.19", "Rh 0.67 18.60 3.58", "Rh 2.02 16.27 3.81", "Rh 0.67 13.95 3.95", "Rh 2.02 11.69 4.17", "Rh 0.67 9.37 4.51", "Rh 2.02 7.00 4.82", "Rh 0.67 4.69 4.99", "Rh 2.02 2.41 5.22", "Rh 0.67 0.11 5.51", "Rh 2.02 18.06 5.80", "Rh 0.67 15.74 6.02", "Rh 2.02 13.44 6.24", "Rh 0.67 11.14 6.48", "Rh 2.02 8.82 6.76", "Rh 0.67 6.48 7.04", "Rh 2.02 4.18 7.26", "Rh 0.67 1.87 7.51", "Rh 2.02 19.84 7.78", "Rh 0.67 17.52 8.05", "Rh 2.02 15.22 8.27", "Rh 0.67 12.92 8.50", "Rh 2.02 10.59 8.76", "Rh 0.67 8.27 9.04", "Rh 2.02 5.97 9.29", "Rh 0.67 3.66 9.51", "Rh 2.02 1.33 9.79", "Rh 0.67 19.29 10.07", "Rh 2.02 16.99 10.31", "Rh 0.67 14.70 10.53", "Rh 2.02 12.37 10.75", "Rh 0.67 10.04 11.04", "Rh 2.02 7.74 11.33", "Rh 0.67 5.46 11.56", "Rh 2.02 3.15 11.73", "Rh 0.67 0.78 12.04", "Rh 2.02 18.75 12.38", "Rh 0.67 16.48 12.60", "Rh 2.02 14.17 12.74", "Rh 0.67 11.83 12.97", "Rh 2.02 9.48 13.35", "Rh 0.67 7.23 13.66", "Rh 2.02 4.93 13.80", "Rh 0.67 2.60 13.91", "Rh 2.02 0.25 14.33", "Rh 0.67 18.33 14.86", "Rh 2.02 15.99 14.88", "Rh 0.67 13.66 14.93", "Rh 2.02 11.24 15.15", "Rh 0.67 9.02 15.88", "Rh 2.02 6.67 15.97", "Rh 0.67 4.35 16.01", "Rh 2.02 2.07 16.04", "Rh 0.67 12.21 17.05", "Rh 2.02 14.49 17.08", "Rh 0.67 16.82 17.13", "Rh 2.02 19.17 17.21", "Rh 0.67 1.10 17.94", "Rh 2.02 3.51 18.17", "Rh 0.67 5.85 18.22", "Rh 2.02 8.19 18.24", "Rh 0.67 10.39 18.77", "Rh 2.02 12.74 19.19", "Rh 0.67 15.07 19.29", "Rh 2.02 17.37 19.43", "Rh 0.67 19.62 19.74", "Rh 2.02 1.69 20.13", "Rh 0.67 4.02 20.36", "Rh 2.02 6.34 20.50", "Rh 0.67 8.60 20.71", "Rh 2.02 10.92 21.06", "Rh 0.67 13.29 21.37", "Rh 2.02 15.60 21.54", "Rh 0.67 17.88 21.76", "Rh 2.02 20.18 22.05", "Rh 0.67 2.23 22.35", "Rh 2.02 4.55 22.57", "Rh 0.67 6.85 22.78", "Rh 2.02 9.15 23.02", "Rh 0.67 11.47 23.31", "Rh 2.02 13.81 23.59", "Rh 0.67 16.11 23.81", "Rh 2.02 18.42 24.06", "Rh 0.67 0.45 24.33", "Rh 2.02 2.77 24.59", "Rh 0.67 5.07 24.82", "Rh 2.02 7.37 25.05", "Rh 0.67 9.70 25.31", "Rh 2.02 12.02 25.59", "Rh 0.67 14.32 25.84", "Rh 2.02 16.63 26.05", "Rh 0.67 18.96 26.34", "Rh 2.02 1.00 26.62", "Rh 0.67 3.30 26.86", "Rh 2.02 5.59 27.07", "Rh 0.67 7.92 27.30", "Rh 2.02 10.25 27.59", "Rh 0.67 12.55 27.88", "Rh 2.02 14.83 28.11", "Rh 0.67 17.14 28.27", "Rh 2.02 19.51 28.59", "Rh 0.67 1.54 28.93", "Rh 2.02 3.81 29.15", "Rh 0.67 6.12 29.29", "Rh 2.02 8.46 29.51", "Rh 0.67 10.81 29.90", "Rh 2.02 13.06 30.21", "Rh 0.67 15.36 30.35", "Rh 2.02 17.69 30.46", "Rh 0.67 20.04 30.88", "Rh 2.02 1.96 31.41", "Rh 0.67 4.30 31.42", "Rh 2.02 6.63 31.47", "Rh 0.67 9.05 31.70", "Rh 2.02 11.27 32.43", "Rh 0.67 13.62 32.51", "Rh 2.02 15.94 32.56", "Rh 0.67 18.22 32.59"]}, "notes_on_the_results": {"doubts": ["In r²SCAN the cleaved cell is spin-polarised."]}, "run_times": ["search for the boundary's low forms, on the learned potential NEP89 (in LAMMPS) and the learned potential PET-MAD, 2 runs: 487 to 501 s each on 16 vCPUs (AMD EPYC, Intel Xeon).", "r²SCAN relaxation of the bulk, in our DFT code (1 atoms): 15 s on 16 vCPUs (AMD EPYC).", "r²SCAN relaxation of one form of the boundary, with single points of it and of the perfect crystal, in our DFT code, 3 runs (130 to 132 atoms): 238 to 293 s each on 32 vCPUs (AMD EPYC).", "r²SCAN single points of the bicrystal and the perfect crystal, in our DFT code (130 atoms): 777 s on 32 vCPUs (AMD EPYC).", "search for the weakest cut, on the learned potential PET-MAD (130 atoms): 113 s on 16 vCPUs (AMD EPYC).", "r²SCAN relaxation and single point of the cleaved cell, in our DFT code (130 atoms): 4,932 s on 32 vCPUs (AMD EPYC).", "r²SCAN relaxation and single point of the cleaved cell, in our DFT code, 2 runs (56 to 130 atoms): 104 to 795 s each on one H100.", "PBEsol relaxation of the bulk, in our DFT code (1 atoms): 12 s on 16 vCPUs (AMD EPYC).", "PBEsol single points of the bicrystal and the perfect crystal, in our DFT code (130 atoms): 31 s on one H100.", "PBEsol single point of the cleaved cell, in our DFT code (130 atoms): 37 s on one H100.", "RPBE relaxation of the bulk, in our DFT code (1 atoms): 13 s on 16 vCPUs (AMD EPYC).", "RPBE single points of the bicrystal and the perfect crystal, in our DFT code (130 atoms): 35 s on one H100.", "RPBE single point of the cleaved cell, in our DFT code (130 atoms): 56 s on one H100.", "r²SCAN single points of the bicrystal and the perfect crystal, in our DFT code, 2 runs (130 to 132 atoms): 68 to 174 s each on one H100.", "search for the perfect crystal's weakest flat cut, on the learned potential PET-MAD (56 atoms): 32 s on 8 vCPUs (AMD EPYC)."]}